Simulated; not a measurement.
{"formula": "Ba4Np3S10", "space_group": "I4/mmm", "property": "altermagnetism and spin splitting", "method": {"name": "r²SCAN+rVV10", "program": "dft", "known_error": "Its classing of a given order agreed with a second analysis for all 137 antiferromagnets in our tests, so it is as sure as the calculated order and structure."}, "notes": ["The values leave out spin–orbit coupling.", "The remaining notes are on the crystal's structure and ground state.", "A partly filled 5f shell has several states in r²SCAN, and a calculation can end in one that is up to 0.1 eV per atom above the lowest, with another gap and another ranking of the magnetic orders.", "The moments on neptunium are the spins alone, without the orbital moment, which opposes the spin and is usually as large or larger. The real moments on neptunium, and their order, may be quite different, or they may vanish.", "r²SCAN puts the filled 5f levels of neptunium too high and the empty ones too low, so the real gap may be much wider than r²SCAN's.", "With spin–orbit coupling a gap in r²SCAN+rVV10 is usually too narrow, so it needn't be nearer the real one than the gap without.", "r²SCAN+rVV10 can choose the wrong magnetic order, or give one to a crystal that really has none."], "caution": "The crystal's structure or ground state is in some doubt; see the notes after the results.", "structure": {"cell": {"a": 5.221, "c": 36.433}, "sites": [["Ba", "4e", 0, 0, 0.2994], ["Ba", "4e", 0, 0, 0.4306], ["Np", "2a", 0, 0, 0], ["Np", "4e", 0, 0, 0.1441], ["S", "4c", 0, 0.5, 0], ["S", "4e", 0, 0, 0.0716], ["S", "4e", 0, 0, 0.2159], ["S", "8g", 0, 0.5, 0.1408]], "relaxed_in": "r²SCAN+rVV10", "starting_structure": "a calculated one from the Alexandria database"}, "values": {"is_altermagnet": false, "largest_spin_moment_within_a_sphere_μB": 2.85}, "ground_state": {"method": "r²SCAN+rVV10", "program": "dft", "energy_above_hull_meV_per_atom": 68, "magnetic_order": "antiferromagnetic"}, "notes_on_the_results": {"notes": ["In the calculated order, spins are opposed in all of the Np1–Np1 pairs at 5.22 Å and in all of the Np2–Np2 pairs at 5.22 Å. An element's sites are numbered as they come in the structure. The real crystal's pattern can be another.", "It isn't an altermagnet, since a translation takes one spin's atoms to the other's, which makes the two spins' bands the same at every k-point. None of the orders that were searched is one.", "The remaining notes are on the crystal's structure and ground state.", "The ground state's band edges weren't searched for again with spin–orbit coupling, so its gap with that may be too wide."]}}